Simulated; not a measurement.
{"formula": "Ca4AuGa", "space_group": "C2/c", "property": "optical response and colour of a metal", "method": {"name": "r²SCAN", "program": "dft", "known_error": "In our tests on 21 metals, its reflectance near 633 nm missed the measured one by 4 percentage points in the median, but by 19 to 28 in copper, TiN and AuAl₂, and in an earlier test by 38 in VN."}, "notes": ["The spectrum is that of independent particles, without local fields or spin–orbit coupling. The free electrons' damping isn't calculated, but taken as 0.1 eV. The transitions between bands are smeared by 0.1 eV, and their lifetimes, which would smooth peaks and dips, are left out.", "A reflectance is a flat surface's at normal incidence, and the colour is that of its mirror reflection in daylight. They and ε are means over polarisations. The film is free-standing and has that mean ε, and the sunlight is AM1.5G. The sphere is far smaller than the wavelength, and a value for a range is a mean over photon energy.", "The lowest plasmon is taken as the first energy at which ε₁ rises through zero with an ε₂ under 2, or under 5 if that zero is sharp. The strongest peak of energy loss can lie far higher."], "values": {"unscreened_plasma_energy_of_free_electrons_eV": 2.95, "least_unscreened_plasma_energy_over_polarisations_eV": 2.31, "polarisation_of_plasmon_and_onset": "in the direction in which the crystal conducts best", "lowest_plasmon_eV": 3.99, "interband_onset_eV": null, "width_of_clear_window_above_plasmon_eV": 0.0, "reflectance_percent": {"450 nm": 56, "550 nm": 63, "633 nm": 68, "650 nm": 68}, "permittivity_at_633_nm": {"ε1": -8.9, "ε2": 8.3}, "interband_ε2": {"0.5 eV": 55, "0.75 eV": 51, "1 eV": 34, "1.25 eV": 21, "1.5 eV": 14, "2 eV": 7.8, "3 eV": 3.5, "5 eV": 4.5}, "plasmonic_quality_−ε1/ε2_at_633_nm": 1.1, "colour_CIELAB": {"L*": 84, "a*": 1, "b*": 7, "C*": 7}, "sunlight_absorbed_by_an_opaque_piece_percent": 33, "daylight_through_a_10_nm_film_percent": 49, "width_of_hyperbolic_range_eV": 0.0, "absorption_of_a_small_sphere_in_water_um2_per_um3": {"400 to 700 nm": 49, "700 to 1350 nm": 6.0}, "mean_interband_ε2_from_800_to_2500_nm": 34}, "structure": {"cell": {"a": 9.614, "b": 13.825, "c": 6.804, "beta": 124.88}, "sites": [["Ca", "8f", 0.1286, 0.1789, 0.0969], ["Ca", "8f", 0.194, 0.442, 0.2563], ["Au", "4e", 0, 0.6357, 0.25], ["Ga", "4e", 0, 0.0018, 0.25]], "relaxed_in": "r²SCAN", "starting_structure": "a calculated one from the Alexandria database"}, "ground_state": {"method": "r²SCAN", "program": "dft", "energy_above_hull_meV_per_atom": 52, "magnetic_order": "none"}, "notes_on_the_results": {"notes": ["The free electrons' plasma energy is 2.95 eV (3.7 at 15° from c, 2.6 at 50° from a and 2.3 along b). The plasmon is given for light polarised in the direction in which the crystal conducts best. With the transitions between bands, the lowest plasmon lies at 3.99 eV, where that polarisation's ε₁ rises through zero and ε₂, with the free electrons' part, is 2.0.", "Up to 8 eV, the mean ε₂ of the transitions between bands has a local peak of 4.7 at 5.1 eV. For light polarised in the direction in which the crystal conducts best, the ε₂ of the transitions between bands is already over 1 at 0.3 eV, the lowest energy that is looked at, so no onset is given. It is over 1 at the plasmon, so no clear window, in which it would stay under 1, opens there.", "At 633 nm, depending on the polarisation, the reflectance runs from 66 to 70%, a contrast of 3 points by the unrounded values.", "Between 0.5 and 5 eV, a small sphere of it in water absorbs with its most prominent peak at 3.36 eV, where its cross-section for each volume is 95 μm² per μm³ and ε is −2.2 + 2.5i for the polarisation that absorbs most. The sphere's plasmon needs ε₁ near −3.5 and a small ε₂.", "From 5.18 eV to 5.68 eV, ε₁ is negative for one polarisation and positive for another, and that is the widest of several such stretches. But to count as hyperbolic it has to be larger in size than ε₂ in both, and no such range is 0.05 eV wide. Within that stretch it comes nearest at 5.48 eV, where ε is −0.69 + 3.9i along b and 0.68 + 4.0i at 6° from c."]}, "run_times": {"this_property": ["r²SCAN single point with independent-particle optics (12 atoms, 175 k-points, 213 bands, k·p interpolation between the k-points): 76 s on 16 vCPUs (AMD EPYC)."]}}